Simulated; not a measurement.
{"what": "Modifying a surface, as before an etch: added H, on bare Ag(111)", "coverage": "1 H atom in the cell, which is 1.2 per nm², or 1/12 for each (1×1) cell of the unreconstructed face", "series": "The coverage changes, through 1, 3, 4, 6, 9, 12, 18 and 24 in the cell.", "method": "Plane-wave PAW DFT in our DFT code, with a smooth cutoff centred on 570 eV, a shifted 4×4 mesh, a dipole correction, and Gaussian smearing of 0.2 eV, extrapolated to zero. Slabs and gases were relaxed in r²SCAN+rVV10. RPBE and rev-vdW-DF2 are single points on the r²SCAN+rVV10 structures and lattice, and of those only rev-vdW-DF2 has dispersion. The cell keeps the untreated lattice, so a modified layer can be strained. Energies have no zero-point, thermal or spin–orbit terms, and none is a barrier. Each slab's energy had a search for lower electronic states, spin-polarised ones included. Each gas is the lowest of a few shapes, in each functional's own lowest spin, which needn't be the measured ground state.", "starting_surface": "Ag₆₀, over 86.3 Å². The slab was cut from the bulk crystal, with 5 atomic layers. The lowest 2 are held at the bulk's places.", "search": "Basin hopping with short anneals, on the learned potentials PET-MAD-XS and PET-MAD-S (1.6), which have no spin, tried 7,442 structures, with the added atoms on the surface, in its bonds and beneath it. The lowest structures with other added elements were also tried here, first on a learned potential. The surface's own atoms could move, but none was added or lost. A structure didn't count if a molecule had come off (but for a hydride that hydrogen bonds hold), if two like added atoms had bonded, if one lay among the held atoms, or if it stood over 6 Å above the starting top. DFT calculated 8 of them and relaxed 3, with PET-MAD-S choosing the optimiser's steps. DFT ranked them without spin, apart from the few that had a search for lower states. The lowest in this cell needn't be the real surface's form, nor one that it can reach.", "known_errors": "This kind's check against measurements passed for structures, and missed for energies and levels. In r²SCAN+rVV10, 25 bond lengths of adatoms on metals, Si and Ge were off by a mean 1.3% (0.03 Å), and the commonest site was right in all 30 layers, though for I on Ni(100) the lowest structure was a rebuilt one, and not the measured overlayer. It overbound H, O, Cl and I on metals by a mean 12% of the bond to the free atom (0.41 eV in 14 cases, against a mark of 8%), and by 28% in the four with a halogen. On those 14, rev-vdW-DF2 erred by 12% and RPBE by 5%. They take the lowest calculated coverage, which can be below the measured one. In r²SCAN+rVV10, eight changes of a work function, ionisation energy or electron affinity were off by a mean 38% (0.51 eV, against a mark of 25%), and 11 of 12 measured signs were right. The largest error was 87% (2.6 eV), for O on diamond, where the search found a rebuilt layer that the real surface needn't have. Against nine measured enthalpies of reactions among main-group gases, the bare electronic energies were off by a mean 2% (0.16 eV) in r²SCAN+rVV10, 8% in RPBE, 5% in rev-vdW-DF2 and 2% in HSE06. Against four of tungsten's fluorides, which also lack spin–orbit coupling, r²SCAN+rVV10 overbound by a mean 7% (0.9 eV). Removal energies haven't been checked against measurements, and aren't etch rates. They can jump by several eV between coverages, with how well the hole heals. Of about 1,600 whose remaining atoms another calculation also reached, a fifth were over 10% lower with the rest in its lowest known form. RPBE's removal energies can be far below the others'. In one test each on Si, TiN and HfO₂, relaxing the slabs in RPBE at its own volume raised them by 1, 5 and 19% (up to 0.65 eV), which closed under a fifth of that difference. A second search, twice as hard and from another seed, ended over 0.05 eV a cell above or below the first in 3 of 78 plain overlayers, and in 33 of 76 rebuilt layers. Those 33 differed by a median 3% of the mean reaction energy (0.04 eV), and four by over 10%. On the same structures and one k-point, VASP differed from our DFT code by a mean 0.7% in both 173 reaction energies (0.01 eV) and 100 removal energies (0.03 eV). ", "lowest_structure_in_r²SCAN+rVV10": "The added atoms lie on the surface, and break none of its back bonds.", "reaction_energies_eV (negative is downhill)": [{"reaction": "1/2 H₂(g) → H(surface)", "mean_from_the_starting_surface": {"r²SCAN+rVV10": 0.09}, "methods_on_its_sign": "they agree"}, {"reaction": "H(g) → H(surface)", "mean_from_the_starting_surface": {"r²SCAN+rVV10": -2.25, "rev-vdW-DF2": -2.21}, "methods_on_its_sign": "they agree"}], "taking_off_an_atom": {"about": "The energy to take one atom of the surface into the gas, alone or with ligands from within 5 Å. PET-MAD-S ranked up to 12 unlike atoms that have enough within that reach, mostly with only their own and the nearest others, and DFT relaxed what the easiest of those left behind. That had no further search, so each value is an upper bound on its reaction's energy in this cell. A lone atom was taken from a modified site. Bonds and moves are net changes, since a like atom can drop into the hole. Only these products were tried.", "from_this_surface": [{"leaves_as": "Ag(g)", "its_unpaired_electrons_in_r²SCAN+rVV10": 1, "energy_eV": {"r²SCAN+rVV10": 3.8, "RPBE": 2.29, "rev-vdW-DF2": 3.3}, "methods_on_the_sign": "they agree", "bonds_cut": {"Ag–Ag": 9, "Ag–H": 1}, "net_bonds_gained_by_the_rest": {"Ag–H": 1}, "atoms_tried": 1, "largest_move_of_the_rest_Å": 1.58}, {"leaves_as": "AgH(g)", "its_unpaired_electrons_in_r²SCAN+rVV10": 0, "energy_eV": {"r²SCAN+rVV10": 3.65, "RPBE": 2.09, "rev-vdW-DF2": 3.05}, "methods_on_the_sign": "they agree", "bonds_cut": {"Ag–Ag": 9, "Ag–H": 3}, "its_ligands": "It had none of its 1 ligand, and took 1 from other atoms.", "atoms_tried": 3, "largest_move_of_the_rest_Å": 0.1}], "from_the_starting_surface": [{"leaves_as": "Ag(g)", "its_unpaired_electrons_in_r²SCAN+rVV10": 1, "energy_eV": {"r²SCAN+rVV10": 3.88, "RPBE": 2.57, "rev-vdW-DF2": 3.41}, "methods_on_the_sign": "they agree", "bonds_cut": {"Ag–Ag": 9}, "atoms_tried": 1, "largest_move_of_the_rest_Å": 0.06}]}, "the_modified_layer": {"about": "All in r²SCAN+rVV10, as means over each group. For the surface's own atoms, two numbers are the values before and after the modification. Bonds are judged by distance. A back bond joins two of the starting surface's atoms, other than H and terminal groups, and counts as broken once it's 25% longer or another atom has gone into it. ICOHP (more negative for a stronger covalent bond, and not a bond energy) and the bond order ICOBI come from our DFT code's own, still provisional projection, and compare only between bonds of the same elements. Bader's charges are left out where their basins are in doubt. Löwdin's depend on the projection, and show only trends.", "added_atoms": [{"atoms": "1 H, bonded to 3 Ag, in an fcc hollow", "height_over_those_Å": 0.93, "Bader_charge_e": -0.24, "Löwdin_charge_e": -0.37, "H–Ag": {"length_Å": 1.919, "ICOHP_eV": -1.18, "ICOBI": 0.17}}], "lowest_and_highest_added_atom_over_the_starting_top_Å": [0.96, 0.96], "mean_distance_to_the_nearest_like_added_atom_Å": {"H": 9.99}, "the_surface's_atoms": [{"atoms": "3 Ag, bonded to 1 H of the added atoms", "rise_Å": 0.04, "Bader_charge_e": [-0.02, 0.07], "change_of_Löwdin_charge_e": 0.15, "back_bonds_an_atom": {"before": 9.0, "kept": 9.0}, "kept_back_bonds": {"to": "Ag", "length_Å": [2.882, 2.901], "ICOHP_eV": [-0.62, -0.57], "ICOBI": [0.099, 0.09]}}], "broken_back_bonds_in_the_cell": 0}, "levels_eV": {"work_function_before_and_after": {"r²SCAN+rVV10": [4.5, 4.53], "RPBE": [4.26, 4.29], "rev-vdW-DF2": [4.74, 4.76]}, "its_change": {"r²SCAN+rVV10": 0.03, "RPBE": 0.03, "rev-vdW-DF2": 0.02}}, "other_structures": {"others_that_r²SCAN+rVV10_relaxed_to_within_0.01_to_0.2_eV_a_cell": 2, "some_with_other_sites_or_bonds (which needn't be the next lowest)": [{"r²SCAN+rVV10_energy_above_this_one_eV_a_cell": 0.01, "added_atoms": "1 H bonded to 3 Ag, in an hcp hollow. Broken bonds of the surface's own: 0."}, {"r²SCAN+rVV10_energy_above_this_one_eV_a_cell": 0.06, "added_atoms": "1 H bonded to 3 Ag. Broken bonds of the surface's own: 20. New ones: 20."}]}, "structure": {"about": "Relaxed in r²SCAN+rVV10, in Cartesian Å, and without its 36 deepest atoms.", "cell": [[9.985, 0.0, 0.0], [-4.993, 8.648, 0.0], [0.0, 0.0, 29.0]], "added": ["H 2.48 4.30 12.36"], "others": ["Ag 1.64 2.85 11.43", "Ag 4.16 4.30 11.43", "Ag 1.64 5.76 11.43", "Ag -3.34 8.63 11.37", "Ag 9.14 1.43 11.37", "Ag 6.64 5.75 11.37", "Ag 1.66 8.63 11.37", "Ag 6.64 2.86 11.37", "Ag -0.85 7.18 11.37", "Ag 4.16 7.21 11.36", "Ag -0.87 4.30 11.36", "Ag 4.16 1.40 11.36", "Ag 0.83 1.44 9.05", "Ag 5.79 4.30 9.05", "Ag 0.83 7.16 9.05", "Ag 5.81 7.19 9.02", "Ag 3.31 8.63 9.02", "Ag 8.31 2.86 9.02", "Ag -1.68 5.74 9.02", "Ag 5.81 1.42 9.02", "Ag -1.68 8.63 9.02", "Ag 3.32 5.75 9.02", "Ag 3.32 2.86 9.02", "Ag 0.82 4.30 9.02"]}, "run_times": ["r²SCAN+rVV10 relaxation of the starting surface in our DFT code, with other functionals' single points (60 atoms): 1,035 s on 16 vCPUs (AMD EPYC).", "r²SCAN+rVV10 relaxations of a gas in our DFT code, with other functionals' single points, 4 runs (1 to 2 atoms): 29 to 164 s each on 8 vCPUs (AMD EPYC).", "r²SCAN+rVV10 relaxations with the treatment undone, in our DFT code (60 atoms): 52 s on 32 vCPUs (AMD EPYC).", "r²SCAN+rVV10 relaxations of the surfaces that products leave behind, in our DFT code, with other functionals' single points, 2 runs (59 to 60 atoms): 558 to 1,488 s each on 32 vCPUs (AMD EPYC).", "basin hopping on the learned potentials PET-MAD-XS and PET-MAD-S (1.6), 2 runs (61 atoms): 635 to 698 s each on 16 vCPUs (Intel Xeon).", "r²SCAN+rVV10 relaxations of a coverage's candidates in our DFT code, with other functionals' single points (61 atoms): 2,899 s on 32 vCPUs (Intel Xeon).", "relaxations with a learned potential, and not DFT (61 atoms): 1 s on one shared H100."]}